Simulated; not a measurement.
{"formula": "ZrTaC", "space_group": "P3m1", "property": "plasma frequency and Fermi velocity", "method": {"name": "r²SCAN", "program": "The DFT code and BoltzTraP2 26.3.1", "known_error": "In our tests on 28 metals, its plasma frequencies missed the measured ones by 13% in the median and were mostly too high, most of all in the magnets Fe and FeSn, at 1.7 and 2.6 times the measured."}, "notes": ["BoltzTraP2 interpolated the bands from 523 irreducible k-points. The sums over the Fermi surface are at 300 K, without spin–orbit coupling. The plasma frequency is Drude's, unscreened. All electrons are taken to have one mean free path λ, which isn't calculated. Correlations that make electrons heavier are left out.", "These are the figures of the magnetic order that is given, and can change much with that order."], "caution": "The crystal's structure or ground state is in some doubt; see the notes after the results.", "structure": {"cell": {"a": 3.197, "c": 5.188}, "sites": [["Zr", "1a", 0, 0, 0], ["Ta", "1b", "1/3", "2/3", 0.4936], ["C", "1c", "2/3", "1/3", 0.266]], "relaxed_in": "r²SCAN", "starting_structure": "a calculated one from the Alexandria database"}, "values": {"plasma_frequency_eV": 3.63, "rms_fermi_velocity_1e5_m_per_s": 3.77, "resistivity_times_mean_free_path_1e-16_ohm_m2": 15.0, "lowest_plasma_frequency_eV": 3.49, "highest_plasma_frequency_eV": 3.7, "resistivity_times_mean_free_path_along_best_axis_1e-16_ohm_m2": 14.8, "resistivity_times_mean_free_path_along_worst_axis_1e-16_ohm_m2": 15.3, "spin_polarisation_of_current_percent": -17}, "ground_state": {"method": "r²SCAN", "program": "dft", "energy_above_hull_meV_per_atom": 93, "magnetic_order": "ferromagnetic", "kind_of_order_is_decided_in_this_method": false}, "notes_on_the_results": {"notes": ["The plasma frequency is 3.70 eV in the ab plane and 3.49 along c, with a root mean square of 3.63.", "The resistivity times λ is 14.8 × 10⁻¹⁶ Ω m² in the ab plane and 15.3 along c, with a harmonic mean of 15.0.", "The mean plasma frequency is 2.34 eV for the majority spin and 2.78 eV for the minority spin, which add in squares. In these sums the two spins have 0.16 and 0.39 states per eV and atom, with root-mean-square velocities of 4.50 and 3.42 × 10⁵ m/s. With one relaxation time, the current's spin polarisation is 17%, in favour of the minority spin.", "The remaining notes are on the crystal's structure and ground state.", "The magnetic order is undecided, since a rougher run with opposed spins, which are slight within the atomic spheres, ended near or below parallel spins and wasn't followed up. DFT often gives a metal weak moments that the real one lacks, so this one's may not be real."]}, "run_times": {"this_property": ["r²SCAN single point with band energies, 3 runs (3 atoms, 5,616 k-points, spin-polarised): from 14 s (bands at 202 k-points) to 18 s (bands at 320 k-points) on 16 vCPUs (AMD EPYC), summing to 48 s.", "BoltzTraP2, band interpolation and Boltzmann transport, 2 runs (3 atoms): 5 s (4 bands, 202 irreducible k-points) and 7 s (5 bands, 523 irreducible k-points) on 4 vCPUs (Intel Xeon).", "Together these used 14 vCPU-minutes."]}}